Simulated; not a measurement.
{"formula": "Cs7Au5O2", "space_group": "Immm", "property": "Bader charges", "method": {"name": "r²SCAN, with Bader's analysis of the density", "program": "our DFT code", "known_error": "In our tests on over 100 crystals, our DFT code's and VASP's mean charges of an element differed by 0.01 e in the median, and by about 0.3 e at most, in perchlorates, where our DFT code's match a calculation with all the electrons."}, "notes": ["Sites are numbered by element in the order of the structure's list, and are given only where an element's atoms differ by 0.05 e or more.", "A Bader charge is not an oxidation state: in a salt it's usually smaller, and in an alloy it also counts how the atoms share the space.", "Our own script averages the atoms' charges, and gives any maximum of the density on a bond between two like atoms of a non-metal or metalloid to those atoms.", "The values leave out spin–orbit coupling.", "The remaining notes are on the crystal's structure and ground state.", "In an intermetallic compound, boride, carbide or silicide of a transition metal, the gap in r²SCAN can be too wide as well as too narrow.", "With spin–orbit coupling a gap in r²SCAN is usually too narrow, so it needn't be nearer the real one than the gap without."], "values": {"mean_charges_e": {"Cs": 0.78, "Au": -0.6, "O": -1.24}, "charges_of_unlike_sites_e": {"Au1": 0.13, "Au2": -0.77, "Au3": -0.79}, "mean_basin_volumes_Å3": {"Cs": 36.5, "Au": 42.9, "O": 16.0}}, "structure": {"cell": {"a": 6.03, "b": 9.663, "c": 17.235}, "sites": [["Cs", "2a", 0, 0, 0], ["Cs", "4h", 0, 0.2093, 0.5], ["Cs", "8l", 0, 0.2801, 0.1687], ["Au", "2d", 0.5, 0, 0.5], ["Au", "4i", 0, 0, 0.3133], ["Au", "4j", 0.5, 0, 0.1467], ["O", "4g", 0, 0.2918, 0]], "relaxed_in": "r²SCAN", "starting_structure": "a measured one from the Crystallography Open Database"}, "ground_state": {"method": "r²SCAN", "program": "our DFT code", "energy_above_hull_meV_per_atom": 0, "magnetic_order": "none"}, "run_times": {"this_property": ["Our DFT code, r²SCAN single point with Bader charges (14 atoms, 96 k-points): 38 s on 4 vCPUs (AMD EPYC)."]}}